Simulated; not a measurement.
{"step": "Al(CH3CH(CH2)CH3)3* + IrF6* → Al(CH3CH(CH2)CH3)3F* + IrF5*", "abbreviations": {"CH3CH(CH2)CH3": "isobutyl, C4H9"}, "face": "IrAl(110)", "about": "Part of a network of reactions for the thermal atomic layer deposition of IrAl on itself. The slab was cut from the crystal at rev-vdW-DF2's lattice (a = 3.006 Å), and is 6.5 Å thick, with its lowest 50% of atoms held and Al and Ir outermost. In rev-vdW-DF2 it had the lowest surface energy, by only 1 to 3%, of 8 endings of 5 low-index faces that aren't polar, each in its smallest cell, at chemical potentials midway between those of the film's equilibria with its two neighbouring solids. In rev-vdW-DF2's tests of this slab with Cl, CO and an adatom, a finer k-mesh than the energies' moved an energy of adsorption by up to 0.04 eV (2.2%), a wider cell (where the site was the same) by 0.02 eV (1.0%), and more held layers by 0.08 eV (4.1%), where the percentages are of those energies' mean size.", "method": "Plane-wave PAW DFT in our DFT code. rev-vdW-DF2 made the structures and vibrations, from starts that learned potentials proposed, and r²SCAN+rVV10, optB88-vdW and RPBE are single points on those structures. optB88-vdW is close kin to rev-vdW-DF2, so their agreement shows little, and RPBE has no dispersion, so it binds large fragments too weakly. A star marks what is adsorbed. Each fragment is alone in its cell on a clean face, where a film that grows is crowded and rough. Energies are electronic, with no zero-point energy unless they say so. The slab is Al56Ir56, with its lowest 56 atoms held, in a cell of 1.79 nm² by 25 Å, with a dipole correction. Its k-mesh is 2×2 shifted for structures and 2×2 shifted for energies, which are extrapolated from a Gaussian smearing of 0.2 eV. Each energy had a search for lower electronic states. rev-vdW-DF2's also tested for a magnet, and the other methods have spin only where it found one. Reactants and products are each at their lowest found, and apart, from runs that aren't among those timed here. For a metal complex that any cycle doses, a whole silane, H2, O2, O3 and N2O, that is only among the forms in which it lands from the gas.", "search": "The learned potential PET-MAD began 36 scans and 80 guesses with the bonds half made, and refined the lowest.", "known_errors": ["Against 9 binding energies of H, O and small molecules on Ru, Rh and Ir, derived from measurements, the mean absolute error was 0.33 eV (29% of the mean size) in rev-vdW-DF2, 0.49 (43%) in r²SCAN+rVV10, 0.33 (29%) in optB88-vdW and 0.29 (25%) in RPBE. In rev-vdW-DF2, all of them were too strong. RPBE's error is mostly that of NH₃ and two alkanes, which it binds too weakly or not at all. In rev-vdW-DF2, 7 differences between them of over 0.2 eV (0.61 on average) were 25% off, and 100% had the right sign. So rev-vdW-DF2 missed our pass mark (0.2 eV and 25%, with differences under 50% off and 85% right in sign). Trends between faces are barely tested. No measured case had a halogen, a precursor or a large ligand, or was on Mo or a compound.", "In all 26 whole reactions that were checked against tabulated enthalpies (of metal halides, carbonyls and RuO₄), all four methods put the way from the gaseous precursor to the film too far uphill, by a mean 1.6 to 1.9 eV a molecule (47% to 57% of the mean size). Their spread doesn't show this error, and how it's shared among the steps is unknown.", "A random 162 steps were searched again on PET-MAD alone, about three times as hard and from another seed. In rev-vdW-DF2 its top was over 0.1 eV lower (about 14% of a typical barrier) in 24, and that much higher in 11. Only 10 of the lower ones were converged saddles that lead to the products, and those were at most 0.5 eV lower.", "As a test of the program alone, VASP made r²SCAN+rVV10 single points on the same structures for 1099 steps of smaller fragments without spin. Its barriers differed from our DFT code's by a mean 0.004 eV (0.6% of their mean size), and by at most 0.03."], "outcome": "Its barrier is unknown, which doesn't show that the step is slow. The search with the potential found no path from these reactants to these products.", "reaction_energy_eV": {"rev-vdW-DF2": -2.79, "r²SCAN+rVV10": -2.66, "optB88-vdW": -2.78, "RPBE": -3.16, "range": "0.50 eV, 18% of their mean size (0.13 eV without RPBE)", "signs": "agree"}, "notes": ["IrF6* is taken as it lands from the gas, with no full bond from its Ir to the slab. A form with one may be much lower, and may be the one in which it lands on another face.", "Whatever has over nine atoms other than H is in a wider cell than the rest. Each energy is taken against its own cell's clean slab."], "doubts": ["Some of these results are doubtful; see the notes after them."], "notes_on_the_results": {"doubts": ["IrF6* moves an atom of the slab by 1.48 Å, so it doesn't simply lie on the face as that was cut."]}, "run_times": ["a search for a fragment's poses with the learned potential PET-MAD (152 atoms): 2,422 s on 16 vCPUs (Intel Xeon).", "a search for a step's saddles with the learned potential PET-MAD (159 atoms): 7,704 s on 16 vCPUs (AMD EPYC)."]}